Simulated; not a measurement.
{"formula": "Li6NI2Br", "space_group": "I4/m", "property": "effective masses", "method": {"name": "r²SCAN without spin–orbit coupling or phonons, as the bare bands' conductivity masses, averaged over each edge's carriers at 300 K", "program": "The DFT code and BoltzTraP2 26.3.1", "known_error": "We have no test on bands as narrow as its holes', whose masses depend strongly on the functional, and whose real carriers often hop as small polarons, while in our tests the electrons' masses of 12 semiconductors were 8% off HSE06's."}, "notes": ["A carrier's mass is the harmonic mean over directions.", "The distance to the next band is the least at one k-point, among the states within 0.1 eV of the edge.", "Coordinates of k are in the reciprocal axes of the conventional cell.", "The remaining notes are on the crystal's structure and ground state.", "The gap in r²SCAN is typically 20 to 30% too narrow, by our tests."], "caution": "The crystal's structure or ground state is in some doubt; see the notes after the results.", "structure": {"cell": {"a": 6.525, "c": 9.29}, "sites": [["Li", "4e", 0, 0, 0.2071], ["Li", "8h", 0.147, 0.2558, 0], ["N", "2a", 0, 0, 0], ["I", "4d", 0, 0.5, 0.25], ["Br", "2b", 0, 0, 0.5]], "relaxed_in": "r²SCAN", "starting_structure": "a calculated one, made by putting other elements into a structure from the Materials Project or the Crystallography Open Database and relaxing it with the learned potential PET-OMat"}, "values": {"electron_mass_mₑ": 0.34, "electron_masses_by_direction_mₑ": {"in the ab plane": 0.36, "along c": 0.32}, "electron_density_of_states_mass_mₑ": 0.33, "effective_density_of_conduction_states_at_300_K_per_cm3": 4.8e+18, "conduction_bottom_at": "Γ", "distance_to_the_next_conduction_band_eV": 0.61, "hole_mass_mₑ": 7.7, "hole_masses_by_direction_mₑ": {"in the ab plane": 7.3, "along c": 8.7}, "hole_density_of_states_mass_mₑ": 8.9, "effective_density_of_valence_states_at_300_K_per_cm3": 6.6e+20, "valence_top_at": "zone-boundary point k = (0.5, 0.5, 0)", "distance_to_the_next_valence_band_eV": 0.0}, "ground_state": {"method": "r²SCAN", "program": "dft", "energy_above_hull_meV_per_atom": 10, "magnetic_order": "none"}, "notes_on_the_results": {"notes": ["The remaining notes are on the crystal's structure and ground state.", "The crystal's relaxation began in space group C2/m with 10 atoms in the primitive cell, and ended within 0.03 Å of the higher symmetry of space group I4/m.", "The competing phase LiI in space group P6_3mc has its ions in tetrahedra, and isn't the usual form, which is rock salt."]}, "run_times": {"this_property": ["r²SCAN single point with band energies (10 atoms, 48 k-points, bands at 91 k-points): 18 s on 4 vCPUs (Intel Xeon).", "r²SCAN single point with band energies, 4 runs (10 atoms, 48 k-points): from 5 s to 17 s (both of those: bands at 320 k-points) on 16 vCPUs, summing to 48 s.", "BoltzTraP2, band interpolation and Boltzmann transport (10 atoms, 4 bands, 605 irreducible k-points): 7 s on 4 vCPUs (AMD EPYC).", "Together these used 14 vCPU-minutes."]}}